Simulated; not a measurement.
{"formula": "Sr6Zn2N", "space_group": "P2_1/c", "property": "surface energy and work function", "of": {"face": "(0 1 0)", "termination": "Sr, with Sr at 0.88 Å beneath it as cut"}, "method": {"name": "r²SCAN on a slab", "program": "dft", "known_error": "In our r²SCAN tests on four faces of Fe and Ni, work functions were 0.25 to 1.0 eV too low, and Fe's mean surface energy matched measurement; other magnets' are untested."}, "notes": ["The slab was started in the crystal's magnetic order, and no other was tried at the face.", "The surface stress is rough: in our test on one face of a metal, it went from 0.8 to 1.9 N/m with the mesh and the thickness.", "The cut isn't flat, but goes round some atoms.", "The cut breaks 10.1 Sr–Zn (3.29 to 3.74 Å) bonds per nm², for the two new faces together.", "The slab is bare and stoichiometric. A learned potential (PET-OMat) chose its cut and starting positions, from which r²SCAN relaxed it. A reconstruction may have been missed, and no other thickness was tried.", "The remaining notes are on the crystal's structure and ground state.", "r²SCAN can give a metal moments that are too large, or that the real one lacks, and can choose the wrong order."], "values": {"surface_energy_J_per_m2": 0.6, "work_function_eV": 2.76, "tensile_surface_stress_averaged_over_directions_N_per_m": 0.3, "outer_atoms_move_out_from_slab_middle_A": {"Sr": -0.07}}, "structure": {"cell": {"a": 7.446, "b": 8.021, "c": 12.722, "beta": 123.44}, "sites": [["Sr", "4e", 0.1251, 0.0259, 0.2331], ["Sr", "4e", 0.2158, 0.718, 0.0523], ["Sr", "4e", 0.3388, 0.1724, 0.0499], ["Zn", "4e", 0.2848, 0.087, 0.7502], ["N", "2a", 0, 0, 0]], "relaxed_in": "r²SCAN", "starting_structure": "a calculated one from the Alexandria database", "slab": {"atoms": 72, "thickness_A": 16.0, "surface_cell": {"a": 12.72, "b": 13.22, "gamma": 70.0}}}, "ground_state": {"method": "r²SCAN", "program": "dft", "energy_above_hull_meV_per_atom": 14, "magnetic_order": "antiferromagnetic"}, "notes_on_the_results": {"notes": ["Another cut of this face gives 0.46 J/m²."]}, "run_times": {"this_property": ["The learned potential PET-OMat, first guess at the structure, which DFT may not use (36 atoms): 12 s on 4 vCPUs (AMD EPYC).", "The learned potential PET-OMat, screening and relaxations of candidate slabs, 4 runs: from 72 s (at most 96 atoms, 1 face) to 4.9 min (at most 96 atoms, 8 faces) on 16 vCPUs (AMD EPYC), summing to 12 min.", "r²SCAN relaxation in a fixed cell, 6 runs (spin-polarised, cell with vacuum): from 3.5 min to 33 min (both of those: 36 atoms, 15 k-points, 5 steps) on 16 vCPUs, summing to 81 min.", "r²SCAN single point, 7 runs (36 atoms, spin-polarised): from 3.3 min to 21 min (both of those: 28 k-points, cell with vacuum) on 16 vCPUs, summing to 55 min.", "r²SCAN single point, 2 runs (72 atoms, 25 k-points, spin-polarised, cell with vacuum): 10 min each on 32 vCPUs.", "Together these used 51 vCPU-hours.", "These runs were for 6 cuts of its faces together."]}}